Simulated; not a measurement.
{"formula": "CaCu3Al2", "space_group": "Cmcm", "property": "Bader charges", "method": {"name": "r²SCAN, with Bader's analysis of the density", "program": "our DFT code", "known_error": "In our tests on over 100 crystals, our DFT code's and VASP's mean charges of an element differed by 0.01 e in the median, and by about 0.3 e at most, in perchlorates, where our DFT code's match a calculation with all the electrons."}, "notes": ["Sites are numbered by element in the order of the structure's list, and are given only where an element's atoms differ by 0.05 e or more.", "A Bader charge is not an oxidation state: in a salt it's usually smaller, and in an alloy it also counts how the atoms share the space.", "Our own script averages the atoms' charges, and gives any maximum of the density on a bond between two like atoms of a non-metal or metalloid to those atoms.", "Electrons between the atoms, as in an electride, count as an atom's unless the density has a maximum there."], "caution": "The crystal's structure or ground state is in some doubt; see the notes after the results.", "structure": {"cell": {"a": 9.731, "b": 8.12, "c": 5.16}, "sites": [["Ca", "4c", 0, 0.1894, 0.25], ["Cu", "4c", 0, 0.5685, 0.25], ["Cu", "8g", 0.1918, 0.7673, 0.25], ["Al", "8e", 0.2856, 0, 0]], "relaxed_in": "r²SCAN", "starting_structure": "a calculated one from the Alexandria database"}, "values": {"mean_charges_e": {"Ca": 1.42, "Cu": -1.36, "Al": 1.33}, "charges_of_unlike_sites_e": {"Cu1": -1.2, "Cu2": -1.44}, "mean_basin_volumes_Å3": {"Ca": 14.8, "Cu": 22.2, "Al": 10.3}}, "ground_state": {"method": "r²SCAN", "program": "our DFT code", "energy_above_hull_meV_per_atom": 37, "magnetic_order": "none"}, "notes_on_the_results": {"notes": ["The remaining notes are on the crystal's structure and ground state.", "Another structure of this formula, one built by analogy with a form of CeCu₃Al₂, in space group Cmmm, lies 24 meV per atom below the crystal."]}, "run_times": {"this_property": ["Our DFT code, r²SCAN single point with Bader charges (12 atoms, 448 k-points): 31 s on 16 vCPUs (Intel Xeon)."]}}